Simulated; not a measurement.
{"formula": "MgIr3B4", "space_group": "Cmcm", "property": "orbital make-up of the electronic states", "method": {"name": "r²SCAN, with Löwdin's projections of the states", "program": "our DFT code", "known_error": "In our tests on 61 crystals, our DFT code and VASP agreed within 0.05 eV on a centre and 1 point on a share nine times in ten, but another choice of orbitals often changes a share by 10 to 60% of itself, and typically moves a centre by 0.1 eV, or by 0.3 for an early metal's d and 0.7 for a metal's p."}, "notes": ["Our DFT code projects the states on free atoms' orbitals, made orthogonal by Löwdin's method, and our own script averages over energy, so counts and shares are approximate.", "A shell's centre is the mean energy of the middle 80% of its filled states, over all its element's atoms, and its marks are the means around their 10% and 90% points. Its count includes its share of the bonds, so a formally empty shell has one too.", "Energies are from the Fermi level, and states are counted down to −12 eV, or −17 for B 2p. A shell may have gaps between its marks, so its centre is a mean and needn't be a level. Weight in a distant band can pull a mark far out, and the centre too.", "Densities of states are of both spins, and are converged to about 5%, except beside narrow peaks and in dips. Those at the Fermi level are averaged over about 0.1 eV, so beside a steep edge they take in its tail.", "The rest of the states lies in shells that aren't named, such as most elements' outer s, or in no orbital, as between the atoms. Most metals' empty p shells aren't projected on, so their neighbours' counts and shares take in part of that weight.", "These states are calculated without spin–orbit coupling, which would split Ir 5d."], "structure": {"cell": {"a": 3.122, "b": 11.458, "c": 9.61}, "sites": [["Mg", "4a", 0, 0, 0], ["Ir", "4c", 0, 0.4837, 0.25], ["Ir", "8f", 0, 0.3005, 0.6099], ["B", "4c", 0, 0.1302, 0.25], ["B", "4c", 0, 0.8522, 0.25], ["B", "8f", 0, 0.3416, 0.1057]], "relaxed_in": "r²SCAN", "starting_structure": "a calculated one from the Open Quantum Materials Database"}, "values": {"filled_shells": {"Ir 5d": {"electrons_per_atom": 7.8, "centre_eV": -4.62, "lower_mark_eV": -8.1, "upper_mark_eV": -1.7}, "B 2p": {"electrons_per_atom": 2.5, "centre_eV": -5.66, "lower_mark_eV": -10.1, "upper_mark_eV": -1.8}}, "states_at_the_fermi_level_per_eV_per_atom": 0.17, "mean_states_per_eV_per_atom_in_ranges_from_the_fermi_level": {"−1.5 to 0 eV": 0.26, "−0.3 to 0 eV": 0.18, "0 to 0.3 eV": 0.18, "0 to 1.5 eV": 0.27}, "shares_at_the_fermi_level_percent": {"Ir 5d": 52, "B 2p": 34, "the rest": 14}, "states_at_the_fermi_level_per_eV_per_atom_of_its_element": {"Ir 5d": 0.23, "B 2p": 0.11}}, "ground_state": {"method": "r²SCAN", "program": "our DFT code", "energy_above_hull_meV_per_atom": 42, "magnetic_order": "none"}, "notes_on_the_results": {"notes": ["Within 1.5 eV of the Fermi level the density of states, per eV and atom and averaged over about 0.1 eV, is highest (0.43) at −1.30 eV. Within 1.5 eV of the Fermi level it is lowest (0.14) at −0.65 eV."]}, "run_times": {"this_property": ["Our DFT code, r²SCAN single point with density of states (16 atoms, 576 k-points, 3,388-point k-mesh for the density of states): 43 s on 16 vCPUs (AMD EPYC)."]}}